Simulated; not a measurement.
{"formula": "Nb12MoAl3", "space_group": "Pmmm", "property": "plasma frequency and Fermi velocity", "method": {"name": "r²SCAN", "program": "The DFT code and BoltzTraP2 26.3.1", "known_error": "In our tests on 28 metals, its plasma frequencies missed the measured ones by 13% in the median and were mostly too high, most of all in the magnets Fe and FeSn, at 1.7 and 2.6 times the measured."}, "notes": ["BoltzTraP2 interpolated the bands from 2268 irreducible k-points. The sums over the Fermi surface are at 300 K, without spin–orbit coupling. The plasma frequency is Drude's, unscreened. All electrons are taken to have one mean free path λ, which isn't calculated. Correlations that make electrons heavier are left out."], "values": {"plasma_frequency_eV": 2.9, "rms_fermi_velocity_1e5_m_per_s": 2.44, "resistivity_times_mean_free_path_1e-16_ohm_m2": 15.5, "lowest_plasma_frequency_eV": 2.66, "highest_plasma_frequency_eV": 3.06, "resistivity_times_mean_free_path_along_best_axis_1e-16_ohm_m2": 14.0, "resistivity_times_mean_free_path_along_worst_axis_1e-16_ohm_m2": 18.3}, "structure": {"cell": {"a": 5.175, "b": 5.225, "c": 10.328}, "sites": [["Nb", "2i", 0.2546, 0, 0], ["Nb", "2j", 0.2568, 0, 0.5], ["Nb", "2r", 0, 0.5, 0.1229], ["Nb", "2r", 0, 0.5, 0.374], ["Nb", "4v", 0.5, 0.2545, 0.2495], ["Mo", "1f", 0.5, 0.5, 0], ["Al", "1h", 0.5, 0.5, 0.5], ["Al", "2q", 0, 0, 0.2512]], "relaxed_in": "r²SCAN", "starting_structure": "a calculated one from the Alexandria database"}, "ground_state": {"method": "r²SCAN", "program": "dft", "energy_above_hull_meV_per_atom": 19, "magnetic_order": "none"}, "notes_on_the_results": {"notes": ["The plasma frequency is 3.06 eV along a, 2.95 along c and 2.66 along b, with a root mean square of 2.90. On their own k-mesh, these sums have 0.94 states per eV and atom at the Fermi level.", "The resistivity times λ is 14.0 × 10⁻¹⁶ Ω m² along a, 14.8 along c and 18.3 along b, with a harmonic mean of 15.5."]}, "run_times": {"this_property": ["r²SCAN single point with band energies, 11 runs (16 atoms, 180 k-points): from 8 s (bands at 64 k-points) to 33 s (bands at 320 k-points) on 16 vCPUs (AMD EPYC), summing to 4.3 min.", "BoltzTraP2, band interpolation and Boltzmann transport, 5 runs (16 atoms): from 4 s (12 bands, 64 irreducible k-points) to 33 s (13 bands, 2,268 irreducible k-points) on 4 vCPUs (AMD EPYC), summing to 54 s.", "Together these used 72 vCPU-minutes."]}}